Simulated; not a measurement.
{"formula": "Ba2TiSe2S2", "space_group": "I4/mmm", "property": "relaxed structure and formation energy", "method": {"name": "r²SCAN+rVV10", "program": "dft", "known_error": "On compounds with a large volume per atom in our tests, it missed measured formation enthalpies by 0.06 eV per atom and volumes by 1.7% on average. Its competing phases and elements may have used any of our builds. Put on one zero, their energies agreed within 0.13 meV per atom in nine of ten, but about one magnetic run in fifty ended in another state."}, "notes": ["A learned potential took the relaxation's first steps, and DFT finished it. No distortion of lower symmetry was looked for, except any that an order of spins or orbitals brings, so the crystal may be unstable against one.", "The hull is built from a list of measured and predicted phases of these elements, in the same method. Most of those were relaxed by a learned potential and then loosely by DFT, which in a few left the potential's cell as it was.", "In our tests the cohesive energies of 22 transition metals missed by 0.4 eV per atom on average, and a compound carries its elements' errors in proportion.", "The formation energy is relative to bcc Ba, ω-Ti (lower in r²SCAN+rVV10 than its usual form), trigonal Se and orthorhombic S₈.", "Our list of phases has no other structure of this formula, so none was compared."], "caution": "Some of these results are doubtful; see the notes after them.", "values": {"formation_energy_eV_per_atom": -2.079, "energy_above_hull_meV_per_atom": 0, "cohesive_energy_eV_per_atom": 5.07, "band_gap_eV": 0.05, "gap_is_direct": true, "least_direct_gap_eV": 0.05, "density_g_per_cm3": 4.87, "volume_Å3_per_atom": 26.54, "magnetic_order": "none", "dimensions_of_bonding": 3, "is_polar": false, "nearest_neighbours_Å": {"Ti–S": 2.39, "Ti–Se": 2.62, "Ba–Se": 3.25}, "neighbours": {"Ba": "5 Se (1 at 3.25 and 4 at 3.40 Å) and 4 S at 3.28 Å", "Ti": "4 S at 2.39 Å and 2 Se at 2.62 Å [TiS₄Se₂ octahedron]", "Se": "1 Ti at 2.62 Å and 5 Ba (1 at 3.25 and 4 at 3.40 Å)", "S": "2 Ti at 2.39 Å (180° apart) and 4 Ba at 3.28 Å"}, "lowest_mixture_of_other_formulas": [{"formula": "Ba3TiSe5", "space_group": "I4/mcm", "share_of_atoms": 0.514, "formation_energy_eV_per_atom": -2.067, "structure_is_by_analogy": true}, {"formula": "BaTiS3", "space_group": "Cc", "share_of_atoms": 0.286, "formation_energy_eV_per_atom": -1.979, "structure_is_from": "Alexandria"}, {"formula": "Ba2TiS4", "space_group": "Pnma", "share_of_atoms": 0.2, "formation_energy_eV_per_atom": -2.139, "structure_is_from": "the Materials Project"}], "energy_above_that_mixture_meV_per_atom": -22}, "structure": {"cell": {"a": 4.782, "c": 16.252}, "sites": [["Ba", "4e", 0, 0, 0.3616], ["Ti", "2a", 0, 0, 0], ["Se", "4e", 0, 0, 0.1615], ["S", "4c", 0, 0.5, 0]], "relaxed_in": "r²SCAN+rVV10", "before_relaxation": {"source": "a guess, made by putting other elements into another crystal's structure, and relaxing or resizing it with learned potentials", "space_group": "I4/mmm", "cell": {"a": 4.808, "c": 16.281}, "sites": [["Ba", "4e", 0, 0, 0.3629], ["Ti", "2a", 0, 0, 0], ["Se", "4e", 0, 0, 0.1618], ["S", "4c", 0, 0.5, 0]]}}, "notes_on_the_results": {"notes": ["With a gap as narrow as this crystal's, r²SCAN+rVV10 can put the wrong valley lowest, as it does in Ge.", "Through its 5 Se and 4 S, Ba shares faces with 5 Ba and 4 Ti, edges with 4 Ba, and corners with 8 Ba and 1 Ti. Through its 2 Se and 4 S, Ti shares faces with 8 Ba, and corners with 2 Ba and 4 Ti (Ti–S–Ti 180°).", "The relaxed crystal is itself among the listed phases, one built by analogy with a form of Ba₂HfSe₂S₂.", "No lower state came from starting with parallel spins.", "The band gap is direct, at Γ.", "In r²SCAN+rVV10, a gap as narrow as this crystal's is often half the real one, or less."]}, "run_times": {"relaxation_and_ground_state": ["The learned potential PET-MAD, first guess at the structure, which DFT may not use (7 atoms): 12 s on 4 vCPUs (AMD EPYC).", "r²SCAN+rVV10 single point, 5 runs (7 atoms): from 10 s (75 k-points, spin-polarised) to 15 s (512 k-points) on 4 vCPUs (AMD EPYC), summing to 60 s.", "r²SCAN+rVV10 relaxation (7 atoms, 243 k-points, 5 steps): 7 s on 16 vCPUs (AMD EPYC).", "r²SCAN+rVV10 single point with band energies (7 atoms, 243 k-points, bands at 127 k-points): 9 s on 16 vCPUs (AMD EPYC).", "r²SCAN+rVV10 single point with band energies (7 atoms, 243 k-points, bands at 13 k-points): 10 s on 4 vCPUs (AMD EPYC).", "Together these used 9.7 vCPU-minutes."]}}